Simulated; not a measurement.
{"formula": "La6Ag5Sn", "space_group": "Immm", "property": "Mössbauer parameters", "of": {"nucleus": "119Sn"}, "method": {"name": "r²SCAN", "program": "dft", "known_error": "In our tests its isomer shifts missed 27 measured ones by 0.12 mm/s on average, and its splittings were typically a quarter off, and too large for tin(II)."}, "notes": ["The parameters are for atoms at rest. Velocities are for the γ ray of 23.87 keV. The splitting has the sign of eQVzz, for the excited level's tabulated quadrupole moment Q of −132 mb (Stone, IAEA, INDC(NDS)-0833, 2021).", "The isomer shift is against CaSnO₃ or SnO₂, from the density at the nucleus by a straight line that is fitted to the measured shifts of 27 sites. How well it ranks similar crystals hasn't been tested.", "Spin–orbit coupling is left out, which can move the gradients at and beside Sn. In our tests it moved some heavy elements' by next to nothing, and Bi's in Bi₂Se₃ by over half.", "Where the asymmetry is near 1, the signs and Vzz's axis say little."], "values": {"sites": {"Sn": {"isomer_shift_mm_per_s": 1.95, "quadrupole_splitting_mm_per_s": -0.17, "Vzz_1e21_V_per_m2": 1.8, "asymmetry": 0.91, "Vzz_axis": "along c"}}}, "structure": {"cell": {"a": 5.415, "b": 7.731, "c": 16.274}, "sites": [["La", "4g", 0, 0.2449, 0], ["La", "8l", 0, 0.253, 0.3309], ["Ag", "2b", 0, 0.5, 0.5], ["Ag", "4i", 0, 0, 0.1664], ["Ag", "4j", 0.5, 0, 0.3331], ["Sn", "2c", 0.5, 0.5, 0]], "relaxed_in": "r²SCAN", "starting_structure": "a calculated one from the Alexandria database"}, "ground_state": {"method": "r²SCAN", "program": "dft", "energy_above_hull_meV_per_atom": 38, "magnetic_order": "none"}, "notes_on_the_results": {"notes": ["By Löwdin's projections, Sn's valence shell holds 1.40 s and 3.13 p electrons, of which the p orbital along the axis of Vzz holds 1.04 electrons, and the two across it 1.05 each on average. These counts move charge from anions to cations, so they compare only between sites with like neighbours, and to about 0.03 electron. In our tests an imbalance of under 0.2 electron followed the gradient poorly. In a few test crystals an s electron was worth about +3.6 mm/s of shift, and a p electron −0.4."]}, "run_times": {"this_property": ["r²SCAN single point with electric field gradients (12 atoms, 540 k-points): 19 s on 16 vCPUs (AMD EPYC).", "r²SCAN single point with electric field gradients (12 atoms, 243 k-points): 51 s on 4 vCPUs (Intel Xeon).", "r²SCAN single point (12 atoms, 243 k-points): 89 s on 4 vCPUs (Intel Xeon).", "Together these used 14 vCPU-minutes."]}}